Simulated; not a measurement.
{"formula": "Ag3PS3", "space_group": "P2_1/c", "property": "relaxed structure and formation energy", "method": {"name": "r²SCAN", "program": "dft", "known_error": "On compounds other than oxides and halides in our tests, it missed measured formation enthalpies by 0.06 eV per atom and volumes by 1.6% on average. Its competing phases and elements may have used any of our builds. Put on one zero, their energies agreed within 0.13 meV per atom in nine of ten, but about one magnetic run in fifty ended in another state."}, "notes": ["A learned potential took the relaxation's first steps, and DFT finished it. No distortion of lower symmetry was looked for, except any that an order of spins or orbitals brings, so the crystal may be unstable against one.", "The hull is built from a list of measured and predicted phases of these elements, in the same method. Most of those were relaxed by a learned potential and then loosely by DFT, which in a few left the potential's cell as it was.", "In our tests the cohesive energies of 22 transition metals missed by 0.4 eV per atom on average, and a compound carries its elements' errors in proportion.", "A label such as Ag1 counts that element's sites, in the structure's order.", "The formation energy is relative to fcc Ag, black P (measured enthalpies usually start from red P or else from white P, which lies higher) and orthorhombic S₈.", "r²SCAN puts Cu's and Ag's filled d levels too high, so such a compound's gap is typically 0.6 to 1.1 eV too narrow, and can close."], "caution": "Some of these results are doubtful; see the notes after them.", "values": {"formation_energy_eV_per_atom": -0.172, "energy_above_hull_meV_per_atom": 59, "cohesive_energy_eV_per_atom": 3.15, "band_gap_eV": 1.66, "gap_is_direct": false, "least_direct_gap_eV": 1.74, "density_g_per_cm3": 5.06, "volume_Å3_per_atom": 21.15, "magnetic_order": "none", "dimensions_of_bonding": 3, "is_polar": false, "nearest_neighbours_Å": {"P–S": 2.13, "Ag–S": 2.43}, "neighbours": {"Ag1": "3 S (1 at 2.43, 1 at 2.45 and 1 at 3.32 Å, the nearest two 169° apart) and 6 Ag at 2.98 to 3.15 Å [2 more S at 3.48 to 3.59 Å]", "Ag2": "4 S at 2.53 to 2.90 Å and 2 Ag at 2.98 and 3.08 Å [AgS₄, with angles of 90 to 146°; 1 more S at 3.45 Å]", "Ag3": "4 S (3 at 2.48 to 2.61 and 1 at 3.27 Å) and 2 Ag at 2.98 and 3.15 Å [AgS₄, all to one side, with angles of 84 to 141°; 1 more S at 3.75 Å]", "P": "3 S (2 at 2.13 and 1 at 2.14 Å)", "S1": "1 P at 2.14 Å and 4 Ag (2 at 2.43 to 2.45, 1 at 2.90 and 1 at 3.27 Å)", "S2": "1 P at 2.13 Å and 3 Ag (1 at 2.48, 1 at 2.57 and 1 at 2.71 Å)", "S3": "1 P at 2.13 Å and 4 Ag (2 at 2.53, 1 at 2.61 and 1 at 3.32 Å)"}, "shortest_distances_of_other_pairs_Å": {"Ag–P": 3.59}, "lowest_mixture_of_other_formulas": [{"formula": "Ag3PS4", "space_group": "Pmn2_1", "share_of_atoms": 0.857, "formation_energy_eV_per_atom": -0.266, "structure_is_from": "the Materials Project"}, {"formula": "Ag", "share_of_atoms": 0.097}, {"formula": "Ag3P11", "space_group": "Cm", "share_of_atoms": 0.045, "formation_energy_eV_per_atom": -0.06, "structure_is_from": "the Materials Project"}], "energy_above_that_mixture_meV_per_atom": 59}, "structure": {"cell": {"a": 6.429, "b": 16.624, "c": 6.178, "beta": 116.25}, "sites": [["Ag", "4e", 0.0755, 0.2464, 0.2943], ["Ag", "4e", 0.158, 0.0965, 0.6142], ["Ag", "4e", 0.3475, 0.6895, 0.1157], ["P", "4e", 0.2113, 0.5754, 0.5701], ["S", "4e", 0.1131, 0.1374, 0.0475], ["S", "4e", 0.235, 0.5609, 0.2397], ["S", "4e", 0.4566, 0.6672, 0.7606]], "relaxed_in": "r²SCAN", "before_relaxation": {"source": "a guess, made by putting other elements into another crystal's structure, and relaxing or resizing it with learned potentials", "space_group": "P2_1/c", "cell": {"a": 6.659, "b": 16.393, "c": 6.16, "beta": 117.11}, "sites": [["Ag", "4e", 0.0638, 0.248, 0.2799], ["Ag", "4e", 0.1592, 0.0944, 0.6105], ["Ag", "4e", 0.3674, 0.6907, 0.1211], ["P", "4e", 0.2254, 0.5743, 0.5744], ["S", "4e", 0.0949, 0.1361, 0.0371], ["S", "4e", 0.2377, 0.5646, 0.2366], ["S", "4e", 0.4721, 0.6656, 0.7704]]}}, "notes_on_the_results": {"notes": ["Through its 3 S, Ag1 shares edges with 2 Ag, and corners with 5 Ag (Ag–S–Ag 62 to 146°) and 3 P. Through its 4 S, Ag2 shares an edge with 1 Ag, and corners with 8 Ag (Ag–S–Ag 62 to 146°) and 4 P. Through its 4 S, Ag3 shares edges with 2 Ag, and corners with 7 Ag (Ag–S–Ag 81 to 142°) and 4 P. Through its 3 S, P shares corners with 11 Ag.", "Another structure of this formula, one built by analogy with a form of Ag₃AsS₃, in space group C2/c, lies 28 meV per atom below the crystal. That structure has a formation energy of −0.200 eV per atom and 21.2 Å³ per atom, and is listed with 28 atoms in its primitive cell. On its own mesh of k-points, that structure's gap is 1.9 eV in r²SCAN.", "No moments survive from a start with parallel spins.", "The band gap is indirect, from the zone-boundary point k = (0.5, 0, −0.5) to Γ. The least direct gap lies at Γ. Here k is in the reciprocal axes of the conventional cell."]}, "run_times": {"relaxation_and_ground_state": ["The learned potential PET-MAD, first guess at the structure, which DFT may not use (28 atoms): 12 s on 4 vCPUs (AMD EPYC).", "r²SCAN single point, 2 runs (28 atoms): 23 s (72 k-points) and 27 s (20 k-points, spin-polarised) on 16 vCPUs (Intel Xeon).", "r²SCAN relaxation (28 atoms, 20 k-points, 8 steps): 31 s on 16 vCPUs (Intel Xeon).", "r²SCAN single point with band energies, 2 runs (28 atoms, 20 k-points): 9 s (bands at 26 k-points) and 24 s (bands at 55 k-points) on 16 vCPUs.", "Together these used 31 vCPU-minutes."]}}